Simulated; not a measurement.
{"formula": "Cu2ZnSiS4", "space_group": "I-42m", "property": "point defect", "of": {"defect": "S vacancy"}, "method": {"name": "HSE06 supercell at one k-point, with the atoms held where r²SCAN left them after a search in PBEsol, and corrected for its size", "program": "VASP 6.6.1, with our DFT code for the band gap and the permittivities, and pydefect 0.10.1 for the correction", "known_error": "Seven anion vacancies' levels were 0.5 eV from measured ones on average."}, "notes": ["Charges from +2 to −4 were calculated, in a supercell of 48 atoms whose images lie 9.8 Å apart. There, at one mean-value k-point, away from Γ, VASP relaxed 21 defect structures with PBEsol, and then, with r²SCAN, the best at each charge that the defect held. A relaxation stops, often at its first step in the second functional, once it is predicted to gain under 4 meV more in the first or 8 meV in the second, and that gain is counted. One that runs out of steps may have up to 50 meV left. The size correction (after Kumagai and Oba) uses a static permittivity of 8.4 to 9.4 by axis.", "VASP then ran HSE06 on six of the defect's structures and on the perfect cell, with the atoms held. Those are the states that were stable in r²SCAN or might become so, and the hybrid hasn't tested any other charge. The valence-band top is the perfect cell's highest level, moved by r²SCAN's step from its k-point to the true top, and the gap of 2.5 eV is HSE06's by our DFT code.", "Only the nearest neighbours are listed, so longer bonds may be left out.", "The remaining notes are on the crystal's structure and ground state.", "r²SCAN puts Cu's and Ag's filled d levels too high, so such a compound's gap is typically 0.6 to 1.1 eV too narrow, and can close."], "caution": "Some of these results are doubtful; see the notes after them.", "values": {"host_band_gap_eV": 2.54, "stable_charges": null, "transition_levels": [{"charges": "+2/0", "above_valence_band_eV": null, "below_conduction_band_eV": null}, {"charges": "0/-1", "above_valence_band_eV": null, "below_conduction_band_eV": null}, {"charges": "-1/-2", "above_valence_band_eV": null, "below_conduction_band_eV": null}]}, "structure": {"cell": {"a": 5.225, "c": 10.486}, "sites": [["Cu", "4d", 0, 0.5, 0.25], ["Zn", "2a", 0, 0, 0], ["Si", "2b", 0, 0, 0.5], ["S", "8i", 0.2333, 0.2333, 0.3772]], "relaxed_in": "r²SCAN", "starting_structure": "a calculated one from the Alexandria database"}, "ground_state": {"method": "r²SCAN", "program": "our DFT code", "energy_above_hull_meV_per_atom": 0, "magnetic_order": "none"}, "notes_on_the_results": {"notes": ["The study in r²SCAN has these doubts. A separate search, for the crystal's doping limits, found this defect lower, with a formation energy at the valence-band top of 3.68 eV at a charge of −1. So which charges are stable isn't settled, nor is any level or energy that this undercuts. The hybrid ran only on its structures, so a level beside a charge of 0, −1 and −2 isn't settled here either.", "As the Fermi level rises through the gap, the defect's charge seems to go from +2 to 0, then −1, then −2. (+2/0) isn't settled, and came out 0.30 eV above the valence-band top and 2.25 eV below the conduction-band bottom. It takes more than one electron at once (negative U), and there the charge +1 lies 0.52 eV higher. (0/−1) isn't settled, and came out 1.94 eV above the valence-band top and 0.60 eV below the conduction-band bottom. (−1/−2) isn't settled, and came out 2.01 eV above the valence-band top and 0.53 eV below the conduction-band bottom.", "Counting from the valence-band top, the study from r²SCAN's energies, in the same gap, has (+2/0) at 0.40 eV; (0/−1) at 1.90 eV; (−1/−2) at 1.94 eV. Not all of that study's levels are settled.", "At a charge of +2, one Si atom nearby moves 1.0 Å away from the site, and then has 3 S at 2.10 Å. At a charge of 0, its nearest Si (at first 2.15 Å away) moves about 0.2 Å inwards, its 2 nearest Cu (at first 2.28 Å away) move about 0.55 Å outwards, and its nearest Zn (at first 2.35 Å away) moves about 0.6 Å inwards. At a charge of −1, with one unpaired electron and 60% of the atoms' spin on one Si, one Zn and two Cu, one Zn atom nearby moves 1.1 Å towards the site, and then has 2 Cu at 2.54 Å, 1 Si at 2.67 Å and 3 S at 2.68 to 2.90 Å. At a charge of −2, one Zn atom nearby moves 1.6 Å towards the site, and then has 1 Si at 2.39 Å and 2 Cu at 2.42 Å.", "That near the valence-band top, and at so high a charge, (+2/0) may not lie in the gap at all, given the error of the correction for the cell's size.", "HSE06 often makes so wide a gap too narrow, by a few tenths of an eV or, in the widest, by over 2 eV, so levels may lie further from one edge or both than is given, and one just inside the true gap may be missed.", "Another form of this crystal is 4 meV per atom lower, so this one may be unstable to a distortion that this supercell can't hold."]}, "run_times": {"this_property": ["Our DFT code, r²SCAN single point (8 atoms, 75 k-points): 6 s on 4 vCPUs (AMD EPYC).", "Our DFT code, HSE06 single point with band energies (8 atoms, 75 k-points, bands at 3 k-points): 46 s on 16 vCPUs (AMD EPYC).", "Our DFT code, r²SCAN single point with band energies (8 atoms, 147 k-points, bands at 4 k-points): 6 s on 4 vCPUs (AMD EPYC).", "Our DFT code, r²SCAN DFPT Γ-point phonons, permittivity and Born charges with their ground state (8 atoms, 5×5×5 k-mesh, further k-points of its own for the field's response): 24 s on 16 vCPUs (AMD EPYC).", "pydefect, finite-size charge corrections, 28 runs: 2 to 3 s each on 4 vCPUs (AMD EPYC), summing to 60 s.", "Its runs, timed or not, include those on the perfect crystal, and the semilocal search for the defect's structures."]}}